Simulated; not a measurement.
{"formula": "InPS4", "space_group": "P-1", "property": "electric field gradients and quadrupole couplings", "method": {"name": "r²SCAN+rVV10", "program": "our DFT code", "known_error": "In our tests on 74 crystals, 83 quadrupole couplings of various elements lay typically 10% from the measured ones, and within 25% four times in five, though small ones can be far off."}, "notes": ["The gradients are for atoms at rest. Vzz is the tensor's principal value of largest size. A coupling is the size of eQVzz/h, for the isotope's tabulated quadrupole moment Q (Stone, IAEA, INDC(NDS)-0833, 2021). A site's number counts its element's sites in the structure's order.", "Spin–orbit coupling is left out, which can move the gradients at and beside In. In our tests it moved some heavy elements' by next to nothing, and Bi's in Bi₂Se₃ by over half.", "The remaining notes are on the crystal's structure and ground state.", "The gap in r²SCAN+rVV10 is typically 20 to 30% too narrow, by our tests."], "caution": "Some of these results are doubtful; see the notes after them.", "values": {"sites": {"In": {"Vzz_1e21_V_per_m2": 8.91, "asymmetry": 0.15, "Vzz_axis": "at 84° to its shortest bond (to S)", "isotope": "115In", "quadrupole_coupling_size_MHz": 166, "highest_NQR_line_MHz": 27.7}, "P": {"Vzz_1e21_V_per_m2": -2.0, "asymmetry": 0.84}, "S1": {"Vzz_1e21_V_per_m2": 17.8, "asymmetry": 0.75, "isotope": "33S", "quadrupole_coupling_size_MHz": 29.8, "highest_NQR_line_MHz": 16.3}, "S2": {"Vzz_1e21_V_per_m2": 15.6, "asymmetry": 0.29, "isotope": "33S", "quadrupole_coupling_size_MHz": 26.2, "highest_NQR_line_MHz": 13.3}, "S3": {"Vzz_1e21_V_per_m2": 15.8, "asymmetry": 0.23, "isotope": "33S", "quadrupole_coupling_size_MHz": 26.5, "highest_NQR_line_MHz": 13.4}, "S4": {"Vzz_1e21_V_per_m2": 17.8, "asymmetry": 0.76, "isotope": "33S", "quadrupole_coupling_size_MHz": 29.9, "highest_NQR_line_MHz": 16.3}}}, "structure": {"cell": {"a": 6.25, "b": 6.579, "c": 6.873, "alpha": 89.97, "beta": 99.62, "gamma": 91}, "sites": [["In", "2i", 0.2243, 0.37, 0.3624], ["P", "2i", 0.2928, 0.7152, 0.7187], ["S", "2i", 0.0856, 0.7483, 0.9129], ["S", "2i", 0.1003, 0.7445, 0.4395], ["S", "2i", 0.4278, 0.4251, 0.7338], ["S", "2i", 0.4522, 0.0875, 0.2426]], "relaxed_in": "r²SCAN+rVV10", "starting_structure": "a calculated one from the Alexandria database"}, "ground_state": {"method": "r²SCAN+rVV10", "program": "our DFT code", "energy_above_hull_meV_per_atom": 32, "magnetic_order": "none"}, "repeats": [{"of": "a calculation of field gradients", "report": ["Electric field gradients at In, by VASP in r²SCAN+rVV10, for the crystal at rest. Vzz is the tensor's principal value of largest size, in 10²¹ V/m², and η its asymmetry. C_Q is the size of eQVzz/h, for ¹¹⁵In, which has spin 9/2 and Q = +772 mb. Every atom is held where it was in our DFT code's calculation of the field gradients.", "In: Vzz = +8.20 at 85° to its shortest bond (to S) and η = 0.12, so ¹¹⁵In has C_Q = 153 MHz and its highest NQR line at 25.5 MHz.", "Vzz at other sites: P −2.07 (with η = 0.85, so of unsure sign), S1 +17.3, S2 +15.3, S3 +15.5, S4 +17.3.", "Spin–orbit coupling is left out, which can move the gradients at and beside In.", "In our tests in r²SCAN, gradients of over 10²¹ V/m² differed between the two codes by 2.5% in the median, and by 14% or more at one site in ten.", "The number of sites follows from the structure, which the repeat holds, so it isn't checked."]}], "notes_on_the_results": {"notes": ["By Löwdin's projections, In's p orbital along the axis of Vzz holds 0.47 electrons, and the two across it 0.52 each on average. These counts move charge from anions to cations, so they compare only between sites with like neighbours, and to about 0.03 electron. In our tests an imbalance of under 0.2 electron followed the gradient poorly.", "Where the asymmetry is near 1, Vzz's sign and axis say little.", "The remaining notes are on the crystal's structure and ground state.", "Another structure of this formula, a measured one (COD 2106498) in space group I-4, lies 31 meV per atom below the crystal."]}, "run_times": {"this_property": ["Our DFT code, r²SCAN+rVV10 single point with electric field gradients (12 atoms, 144 k-points): 8 s on 16 vCPUs (AMD EPYC).", "Our DFT code, r²SCAN+rVV10 single point (12 atoms, 144 k-points): 13 s on 16 vCPUs (AMD EPYC).", "Together these used 5.6 vCPU-minutes."]}}